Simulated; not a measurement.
{"formula": "TmNi2B2C", "space_group": "I4/mmm", "property": "orbital make-up of the electronic states", "method": {"name": "r²SCAN, with Löwdin's projections of the states", "program": "our DFT code", "known_error": "In our tests on 61 crystals, our DFT code and VASP agreed within 0.05 eV on a centre and 1 point on a share nine times in ten, but another choice of orbitals often changes a share by 10 to 60% of itself, and typically moves a centre by 0.1 eV, or by 0.3 for an early metal's d and 0.7 for a metal's p."}, "notes": ["Our DFT code projects the states on free atoms' orbitals, made orthogonal by Löwdin's method, and our own script averages over energy, so counts and shares are approximate.", "A shell's centre is the mean energy of the middle 80% of its filled states, over all its element's atoms, and its marks are the means around their 10% and 90% points. Its count includes its share of the bonds, so a formally empty shell has one too.", "Energies are from the Fermi level, and states are counted down to −12 eV, or −17 for Tm 5d, B 2p and C 2p. A shell may have gaps between its marks, so its centre is a mean and needn't be a level. Weight in a distant band can pull a mark far out, and the centre too.", "Densities of states are of both spins, and are converged to about 5%, except beside narrow peaks and in dips. Those at the Fermi level are averaged over about 0.1 eV, so beside a steep edge they take in its tail.", "The rest of the states lies in shells that aren't named, such as most elements' outer s, or in no orbital, as between the atoms. Most metals' empty p shells aren't projected on, so their neighbours' counts and shares take in part of that weight.", "The d shell of Tm is wide enough to take in part of the neighbours' states, so its weight in the filled states and at the Fermi level can be too high.", "The remaining notes are on the crystal's structure and ground state.", "Tm is calculated as trivalent, with its 4f electrons held in the core, so their moment and levels are left out. Its PAW file is pslibrary's, regenerated with an added f projector that was set by agreement with VASP."], "structure": {"cell": {"a": 3.464, "c": 10.494}, "sites": [["Tm", "2a", 0, 0, 0], ["Ni", "4d", 0, 0.5, 0.25], ["B", "4e", 0, 0, 0.3582], ["C", "2b", 0, 0, 0.5]], "relaxed_in": "r²SCAN", "starting_structure": "a calculated one from the Materials Project"}, "values": {"filled_shells": {"Tm 5d": {"electrons_per_atom": 2.0, "centre_eV": -4.31, "lower_mark_eV": null, "upper_mark_eV": -0.8}, "Ni 3d": {"electrons_per_atom": 8.7, "centre_eV": -2.68, "lower_mark_eV": -4.8, "upper_mark_eV": -1.4}, "B 2p": {"electrons_per_atom": 2.6, "centre_eV": -5.04, "lower_mark_eV": -9.2, "upper_mark_eV": -2.0}, "C 2p": {"electrons_per_atom": 3.4, "centre_eV": -5.18, "lower_mark_eV": -9.9, "upper_mark_eV": -1.6}}, "states_at_the_fermi_level_per_eV_per_atom": 0.55, "mean_states_per_eV_per_atom_in_ranges_from_the_fermi_level": {"−1.5 to 0 eV": 0.31, "−0.3 to 0 eV": 0.33, "0 to 0.3 eV": 0.57, "0 to 1.5 eV": 0.33}, "shares_at_the_fermi_level_percent": {"Ni 3d": 49, "Tm 5d": 16, "B 2p": 16, "C 2p": 4, "the rest": 15}, "states_at_the_fermi_level_per_eV_per_atom_of_its_element": {"Tm 5d": 0.54, "Ni 3d": 0.8, "B 2p": 0.27, "C 2p": 0.12}}, "ground_state": {"method": "r²SCAN", "program": "our DFT code", "energy_above_hull_meV_per_atom": 0, "magnetic_order_without_4f_moments": "none"}, "notes_on_the_results": {"notes": ["Part of Tm 5d lies far down, among the s bands, which pull its lower mark down to −11.8 eV, so that isn't given as a value.", "Within 1.5 eV of the Fermi level the density of states, per eV and atom and averaged over about 0.1 eV, is highest (0.98) at the lower end of that range. Within 1.5 eV of the Fermi level it is lowest (0.14) at −0.45 eV."]}, "run_times": {"this_property": ["Our DFT code, r²SCAN single point with density of states (6 atoms, 11×11×11 k-mesh, 20×20×20 k-mesh for the density of states): 11 s on 16 vCPUs (AMD EPYC)."]}}